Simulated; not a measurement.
{"formula": "Ca2PN3", "space_group": "Cmce", "property": "Bader charges", "method": {"name": "r²SCAN, with Bader's analysis of the density", "program": "our DFT code", "known_error": "In our tests on over 100 crystals, our DFT code's and VASP's mean charges of an element differed by 0.01 e in the median, and by about 0.3 e at most, in perchlorates, where our DFT code's match a calculation with all the electrons."}, "notes": ["Sites are numbered by element in the order of the structure's list, and are given only where an element's atoms differ by 0.05 e or more.", "A Bader charge is not an oxidation state: in a salt it's usually smaller, and in an alloy it also counts how the atoms share the space.", "Our own script averages the atoms' charges, and gives any maximum of the density on a bond between two like atoms of a non-metal or metalloid to those atoms.", "The remaining notes are on the crystal's structure and ground state.", "The gap in r²SCAN is typically 20 to 30% too narrow, by our tests."], "structure": {"cell": {"a": 5.188, "b": 10.301, "c": 11.25}, "sites": [["Ca", "8f", 0, 0.0524, 0.1424], ["Ca", "8f", 0, 0.1377, 0.5741], ["P", "8f", 0, 0.2445, 0.3349], ["N", "8e", 0.25, 0.2887, 0.25], ["N", "8f", 0, 0.0888, 0.3597], ["N", "8f", 0, 0.1603, 0.9496]], "relaxed_in": "r²SCAN", "starting_structure": "a calculated one from the Materials Project"}, "values": {"mean_charges_e": {"Ca": 1.5, "P": 3.51, "N": -2.17}, "charges_of_unlike_sites_e": {"N1": -2.22, "N2": -2.15, "N3": -2.14}, "mean_basin_volumes_Å3": {"Ca": 11.9, "P": 3.6, "N": 15.9}}, "ground_state": {"method": "r²SCAN", "program": "our DFT code", "energy_above_hull_meV_per_atom": 0, "magnetic_order": "none"}, "run_times": {"this_property": ["Our DFT code, r²SCAN single point with Bader charges (24 atoms, 144 k-points): 15 s on 16 vCPUs (AMD EPYC)."]}}